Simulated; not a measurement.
{"material": "amorphous Hf₄₇Ta₃₃Si₂₀ oxide", "family": "amorphous high-κ oxides", "design": {"base": "Hf", "second": "Ta", "second_percent": 33, "third": "Si", "third_percent": 20, "fourth": null, "fourth_percent": 0, "nitrogen": 0}, "nominal_atomic_percent": {"Hf": 14.85, "O": 68.4, "Si": 6.32, "Ta": 10.43}, "method": "One cell of this glass, which learned potentials quenched from the melt and DFT then relaxed. One cell's values scatter about the glass's. Springs kept the hot anions from pairing. So fast a quench leaves more disorder than a real glass has, and the composition may really crystallise or unmix. VASP then calculated the cells in r²SCAN+rVV10 at one k-point, without spin. A cell counts as relaxed if no force is over 0.15 eV/Å. A learned potential proposes how the ions follow a strain or a field, and directions in which it slides are pinned. That can leave one cell's modulus a fifth too high. The moduli are Voigt's averages, an upper bound. Neighbours are counted within 1.32 times the cation's usual distance to its three nearest anions, and their means are over the cations. The mean bond length averages each kind of bond's median. The formation energy is from the elements' crystals and molecules, whose runs had their own cutoff and k-meshes, with no correction. The electrons' responses are plain r²SCAN's. The spectrum is of independent electrons on a finer mesh, with the empty bands raised by HSE06's shift. Tauc's line is fitted where α is 30,000 to 200,000 per cm, and no gap is given where it ends well below the cells' lowest transitions. The index is at 633 nm, from ε∞ in a finite field, with that spectrum's dispersion.", "check_against_measurements": {"summary": "Against measurements on dense films and bulk glasses of oxides and oxynitrides, this method's mean error, and its root-mean-square error in a change, were: density 1% low and 5% (45 cases); Young's modulus 18% low and 21% (29 cases); index 1% high and 3% (34 cases); dielectric constant κ 3% low and 37% (76 cases); Tauc gap 13% low and 23% (31 cases, and 1 with no value). Over amorphous materials of all sorts, they were 1% high and 2% for 50 bond lengths, and 1% high and 13% for 53 coordination numbers. No formation energy or thermal conductivity was compared.", "properties": {"density": {"bar": "met", "least_change_taken_as_resolved": "12%"}, "Young's modulus": {"bar": "missed, with an error in a change of 21% (23% among films), against a bar of 11% and 64% for predicting no change", "least_change_taken_as_resolved": "26%"}, "refractive index": {"bar": "missed, with an error in a change of 4.1% among films, against a bar of 3.5% and 19% for predicting no change", "least_change_taken_as_resolved": "7%"}, "dielectric constant κ": {"bar": "missed, with an error in a change of 37% (45% among films), against a bar of 15% and 90% for predicting no change", "least_change_taken_as_resolved": "57%"}, "Tauc gap": {"bar": "missed, with an error in a change of 23%, against a bar of 9% and 39% for predicting no change", "least_change_taken_as_resolved": "26%"}, "mean bond length": {"bar": "missed, with an error in a change of 2.7% among films, against a bar of 2% and 22% for predicting no change", "least_change_taken_as_resolved": "4%"}, "mean coordination number": {"bar": "missed, with an error in a change of 13% (15% among films), against a bar of 10% and 69% for predicting no change", "least_change_taken_as_resolved": "17%"}}}, "atoms_in_the_cell": {"Hf": 15, "O": 67, "Si": 6, "Ta": 10}, "density_g_per_cm3": 7.547, "youngs_modulus_gpa": 101.873, "mean_coordination": 5.71, "mean_bond_length_angstrom": 2.001, "formation_energy_ev_per_atom": -3.308, "bulk_modulus_gpa": 99.856, "shear_modulus_gpa": 38.299, "failures": [], "structure_from_the_learned_potential": {"cubic_cell_side_angstrom": 10.843, "positions_angstrom": {"Hf": [[4.999, 1.329, 1.598], [4.994, 2.611, 9.51], [7.842, 7.51, 1.438], [10.382, 2.961, 7.793], [2.636, 6.055, 3.355], [2.485, 9.568, 0.021], [4.857, 6.115, 6.435], [9.381, 7.997, 4.038], [6.932, 3.754, 6.866], [9.967, 4.274, 4.699], [8.64, 10.279, 7.245], [4.089, 5.494, 9.235], [1.154, 6.708, 8.562], [4.829, 4.856, 1.441], [8.078, 1.695, 9.935]], "O": [[4.438, 9.002, 10.139], [6.817, 2.583, 8.534], [9.139, 3.656, 9.326], [1.069, 5.221, 4.663], [2.896, 5.885, 7.422], [4.639, 6.337, 3.017], [2.855, 2.759, 6.069], [5.48, 4.519, 10.331], [6.718, 1.032, 2.869], [8.073, 5.809, 8.458], [6.718, 5.814, 1.685], [4.348, 6.63, 0.263], [10.378, 6.113, 9.67], [5.749, 8.509, 1.676], [6.075, 3.402, 2.056], [0.35, 3.057, 5.896], [4.783, 9.617, 7.507], [9.19, 1.323, 8.104], [7.652, 0.22, 5.707], [2.903, 4.688, 1.977], [3.026, 8.229, 3.322], [0.708, 4.813, 7.59], [2.204, 5.547, 9.974], [8.383, 2.768, 0.789], [8.183, 4.175, 3.683], [4.328, 1.684, 3.586], [1.572, 10.52, 9.455], [9.368, 6.235, 5.094], [1.207, 9.639, 1.706], [1.233, 6.842, 2.165], [4.512, 0.709, 5.885], [1.646, 2.173, 3.632], [2.238, 10.521, 4.157], [3.683, 10.759, 1.128], [8.702, 9.382, 2.522], [9.645, 8.283, 0.494], [5.426, 9.96, 4.024], [1.85, 8.455, 7.896], [4.221, 1.039, 8.59], [0.456, 4.724, 0.691], [8.933, 3.911, 6.521], [6.355, 2.617, 5.41], [6.178, 1.396, 10.767], [9.488, 6.667, 2.392], [0.37, 8.708, 3.958], [3.24, 3.571, 9.209], [4.969, 7.776, 5.437], [7.233, 7.674, 3.559], [8.64, 5.545, 0.366], [10.479, 0.759, 2.477], [5.121, 4.388, 7.646], [10.638, 10.114, 7.404], [7.209, 10.444, 8.809], [6.854, 5.748, 6.165], [3.932, 2.76, 0.603], [6.713, 7.919, 10.383], [2.361, 0.017, 6.971], [3.518, 5.226, 5.128], [1.256, 2.231, 1.083], [8.841, 8.634, 5.818], [1.285, 7.834, 10.532], [9.208, 0.188, 0.019], [10.384, 3.381, 2.932], [0.816, 2.797, 9.361], [7.521, 8.298, 7.662], [5.143, 7.075, 8.275], [10.259, 7.111, 7.454]], "Si": [[1.745, 9.245, 3.298], [5.226, 7.96, 0.276], [9.006, 5.239, 9.644], [3.972, 0.158, 7.311], [1.304, 9.966, 7.912], [0.48, 2.168, 2.487]], "Ta": [[8.591, 6.83, 6.816], [0.037, 6.59, 0.806], [2.906, 1.357, 4.718], [5.374, 8.136, 3.67], [6.049, 8.884, 8.666], [6.228, 0.854, 4.62], [9.988, 10.115, 1.374], [7.812, 4.162, 1.89], [1.827, 3.598, 10.69], [1.988, 4.436, 6.182]]}}, "structure_relaxed_by_dft": {"cubic_cell_side_angstrom": 10.801, "positions_angstrom": {"Hf": [[4.997, 1.293, 1.591], [4.993, 2.593, 9.475], [7.803, 7.478, 1.43], [10.36, 2.928, 7.765], [2.628, 6.025, 3.332], [2.463, 9.52, 10.791], [4.838, 6.105, 6.402], [9.313, 7.972, 4.025], [6.914, 3.756, 6.842], [9.906, 4.275, 4.696], [8.592, 10.224, 7.224], [4.094, 5.483, 9.209], [1.157, 6.679, 8.531], [4.864, 4.821, 1.468], [8.062, 1.674, 9.889]], "O": [[4.424, 8.968, 10.086], [6.806, 2.582, 8.499], [9.132, 3.618, 9.295], [1.059, 5.205, 4.62], [2.888, 5.869, 7.391], [4.638, 6.32, 3.008], [2.856, 2.761, 6.054], [5.476, 4.497, 10.305], [6.713, 1.017, 2.853], [8.03, 5.769, 8.449], [6.742, 5.755, 1.708], [4.344, 6.6, 0.278], [10.359, 6.063, 9.639], [5.749, 8.483, 1.671], [6.106, 3.365, 2.057], [0.346, 3.037, 5.861], [4.741, 9.581, 7.458], [9.162, 1.302, 8.056], [7.592, 0.209, 5.692], [2.919, 4.647, 1.976], [3.017, 8.201, 3.32], [0.702, 4.792, 7.562], [2.205, 5.517, 9.946], [8.368, 2.739, 0.782], [8.089, 4.163, 3.792], [4.291, 1.743, 3.533], [1.544, 10.518, 9.417], [9.353, 6.222, 5.09], [1.206, 9.61, 1.68], [1.233, 6.821, 2.155], [4.471, 0.717, 5.821], [1.562, 2.233, 3.622], [2.216, 10.516, 4.091], [3.687, 10.675, 1.127], [8.645, 9.328, 2.488], [9.609, 8.224, 0.482], [5.354, 9.958, 3.964], [1.879, 8.433, 7.889], [4.205, 1.049, 8.526], [0.484, 4.673, 0.705], [8.917, 3.933, 6.528], [6.313, 2.625, 5.389], [6.171, 1.376, 10.723], [9.444, 6.609, 2.403], [0.347, 8.691, 3.915], [3.249, 3.566, 9.166], [4.99, 7.788, 5.448], [7.2, 7.646, 3.557], [8.652, 5.499, 0.392], [10.39, 0.75, 2.487], [5.12, 4.393, 7.623], [10.585, 10.043, 7.369], [7.164, 10.424, 8.78], [6.838, 5.746, 6.143], [3.916, 2.72, 0.597], [6.694, 7.876, 10.341], [2.324, 0.03, 6.925], [3.508, 5.219, 5.103], [1.228, 2.193, 1.078], [8.786, 8.605, 5.802], [1.278, 7.804, 10.484], [9.195, 0.161, 10.783], [10.217, 3.392, 2.856], [0.841, 2.765, 9.316], [7.512, 8.276, 7.666], [5.118, 7.059, 8.24], [10.231, 7.093, 7.446]], "Si": [[1.731, 9.216, 3.263], [5.209, 7.936, 0.277], [8.982, 5.196, 9.62], [3.935, 0.167, 7.247], [1.292, 9.935, 7.882], [0.405, 2.175, 2.458]], "Ta": [[8.551, 6.802, 6.811], [0.021, 6.53, 0.81], [2.865, 1.394, 4.656], [5.337, 8.123, 3.662], [6.005, 8.866, 8.634], [6.19, 0.868, 4.604], [9.958, 10.055, 1.36], [7.869, 4.116, 1.95], [1.856, 3.56, 10.657], [1.978, 4.425, 6.151]]}}, "run_times": ["melt and quench on the learned potential PET-MAD-S 1.6 (with VASP's single points, to correct its pressure), 6 runs (98 to 102 atoms): 5,703 to 10,495 s each on 4 vCPUs (AMD EPYC).", "r²SCAN+rVV10 relaxation in VASP, 6 runs (98 to 102 atoms): 268 to 1,080 s each on 16 vCPUs (AMD EPYC, Intel Xeon).", "r²SCAN response to a field in VASP, 4 runs (98 atoms): 1,268 to 2,433 s each on 16 vCPUs (AMD EPYC, Intel Xeon).", "r²SCAN+rVV10 force constants in VASP, 4 runs (98 atoms): 414 to 1,571 s each on 16 vCPUs (AMD EPYC, Intel Xeon).", "r²SCAN+rVV10 elastic constants in VASP, 6 runs (98 to 102 atoms): 882 to 2,108 s each on 16 vCPUs (AMD EPYC, Intel Xeon).", "HSE06 levels in VASP, 4 runs (98 atoms): 120 to 256 s each on 16 vCPUs (AMD EPYC, Intel Xeon).", "r²SCAN optical spectrum in VASP, 4 runs (98 atoms): 551 to 835 s each on 16 vCPUs (AMD EPYC)."]}